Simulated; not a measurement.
{"formula": "Rh3Pb2Se2", "space_group": "R-3m", "property": "electron–phonon coupling and superconductivity", "method": {"name": "Harmonic phonons and their coupling to the electrons by linear response in PBEsol, with spin–orbit coupling, and then the isotropic Eliashberg equations, with an assumed μ* of 0.13, the conventional value (arXiv:cond-mat/9604124), which we take at the phonons' root mean square energy", "program": "dft", "known_error": "In our tests on 11 heavy superconductors it gave 0.4 to 3.4 times the measured transition temperatures, and typically 0.8 times."}, "notes": ["The mesh of phonons stands for a supercell 11 Å wide. The electrons' smearing of 0.4 eV, with which the phonons were calculated, can hide a weak charge-density wave. For the sums over the Fermi surface, the phonons and their coupling were interpolated onto a much denser mesh.", "Our own script gets the gap at 0 K, which is Δ and not 2Δ, from the isotropic transition by Mitrović's fit, the coherence length from that gap, and the penetration depth from λ and the plasma energy, as means over directions for a crystal without defects.", "It's in PBEsol since we don't run r²SCAN's linear response with spin–orbit coupling."], "caution": "Some of these results are doubtful; see the notes after them.", "structure": {"cell": {"a": 5.766, "c": 14.632}, "sites": [["Rh", "9d", 0.5, 0, 0.5], ["Pb", "3a", 0, 0, 0], ["Pb", "3b", 0, 0, 0.5], ["Se", "6c", 0, 0, 0.2872]], "relaxed_in": "r²SCAN", "starting_structure": "a calculated one from the Materials Project"}, "values": {"electron_phonon_coupling_lambda": 0.52, "lambda_by_the_element_that_moves": {"Rh": 0.25, "Pb": 0.16, "Se": 0.11}, "three_lowest_branches_share_of_lambda_percent": 30, "most_strongly_coupled_share_of_the_zone_that_gives_half_of_lambda_percent": 45, "superconducting_temperature_K": 0.89, "superconducting_temperature_at_other_mu_star_K": {"0.10": 1.5, "0.16": 0.49}, "superconducting_temperature_anisotropic_K": 0.99, "superconducting_temperature_by_mcmillans_formula_K": 1.0, "superconducting_temperature_by_allen_and_dynes_formula_K": 1.1, "superconducting_gap_meV": 0.14, "london_penetration_depth_nm": 88, "coherence_length_nm": 350, "sommerfeld_coefficient_with_phonon_enhancement_mJ_per_K2_per_mol_of_formula_units": 12, "states_of_both_spins_at_fermi_level_per_eV_per_atom": 0.47, "plasma_energy_eV": 2.8, "root_mean_square_fermi_speed_1e6_m_per_s": 0.35, "coupling_weighted_logarithmic_mean_phonon_energy_meV": 9.9, "coupling_weighted_root_mean_square_phonon_energy_meV": 14, "lambda_times_mean_square_phonon_energy_meV2": 100, "phonon_energy_below_which_half_of_lambda_lies_meV": 8.4, "highest_phonon_energy_meV": 34}, "ground_state": {"method": "r²SCAN", "program": "dft", "energy_above_hull_meV_per_atom": 0, "magnetic_order": "none"}, "notes_on_the_results": {"notes": ["The values aren't for the structure given, but for the one to which it relaxes again in PBEsol without spin–orbit coupling, where its volume is 3.1% smaller.", "The anisotropic transition temperature is from equations that let the gap vary over the Fermi surface, and follow the density of states away from the Fermi level. At a quarter of that temperature, the middle 90% of the states at the Fermi level have gaps of 0.110 to 0.190 meV, a spread of 55% of their mean. With a transition under 1 K, that spread is unsure, and isn't among the values.", "With an eighth of the points on the mesh for the Fermi surface, λ comes out 1% lower, and the transition within 0.1 K. The full mesh's density of states is within 3% of the converged one. The phonons' own mesh wasn't refined."]}, "run_times": {"this_property": ["PBEsol single point, 2 runs (7 atoms): 5 s (4×4×4 k-mesh) and 13 s (9×9×9 k-mesh) on 4 vCPUs (AMD EPYC).", "PBEsol relaxation (7 atoms, 320 k-points, 6 steps): 13 s on 4 vCPUs (AMD EPYC).", "PBEsol+SOC DFPT electron–phonon coupling with its ground state, Boltzmann resistivity and Eliashberg equations (7 atoms, 6×6×6 k-mesh, 2×2×2 q-mesh, 14×14×14 fine k- and q-mesh): 31 min on 60 vCPUs (Intel Xeon).", "Together these used 31 vCPU-hours."]}}